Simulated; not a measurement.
{"title": "The residual resistivity of Ru (hcp) with In on sites of Ru, 12.0 for each 100 of all its sites", "composition, at.%": {"Ru": 88.0, "In": 12.0}, "the perfect crystal": "Ru (hcp), P6_3/mmc (194)", "series": ["The residual resistivity of Ru (hcp) with In on sites of Ru", "The residual resistivity of Ru (hcp) with defects, about 12 for each 100 of all the crystal's sites", "The residual resistivity of metals with In on sites of the host, about 12 for each 100 of all the crystal's sites"], "method": "The Kubo–Greenwood formula, summed by our own script on the levels and velocities of plane-wave PAW DFT in VASP 6.6.1, in r²SCAN, PBEsol and LDA, all on structures that PBEsol relaxed at 400 eV on 2×2×2 k-points. Each method has one self-consistent run on each cell, on 8 other inequivalent k-points, at 400 eV, with a Gaussian smearing of 0.1 eV and the PBE PAW datasets Ru and In. The runs have no spin, and no moments were tried. A periodic cell conducts perfectly by itself, so each one's conductivity, as a mean over directions, was summed with an added scattering rate η of 0.1 to 0.5 eV (a Lorentzian's half width), and fitted to 1/(ρ + aη) + cη. The result is the cells' mean ρ, and the extrapolation is our own. The atoms are at rest, so it leaves out phonons, as well as grain boundaries, surfaces, spin–orbit coupling and localisation beyond the cell.", "structures found by": "Three supercells of different shapes each had 192 Ru sites. In each, 23 random Ru atoms were replaced by In. Each cell was shaken and relaxed on the learned potential PET-MAD, and PBEsol then relaxed its atoms and its cell. The disorder is frozen in, and wasn't annealed. We didn't calculate whether the crystal would hold so much, or would hold it in this form, so a real film may instead have other defects, clusters or a second phase.", "our tests": "We compared about 680 of our results with about 3 defects for each 100 sites, in PBEsol, with the dilute limit by another method and program, which they needn't match exactly. In hosts with ample carriers, about 530 defects with no spin gave a median of 0.99 times that limit, with four fifths between 0.78 and 1.22 times, and all between 0.3 and 2.5. Another 70 weak scatterers, whose limit is under 5 µΩ·cm, gave 0.8 to 2.3 times, and 34 that were run with spin 0.2 to 1.9. In semimetals and other hosts with few carriers, 46 gave 0.1 to 3.3 times. That leaves out the cases that we call unresolved and ten whose guests lay in another place, and no larger amount was compared. The functionals share these errors, so their spread is no bound on them.", "lab check": "This method narrowly passed its lab check on crystals. r²SCAN (or PBEsol, for three with moments) was off by a factor of 1.32 on average, where our limit for passing is 1.35, against the measured residual resistivities of 21 crystals with 2 to 26% of vacancies or solutes. It gave 0.6 to 1.3 times the measured value, but 3.5 times for one nitride whose perfect crystal is unstable. It put in the right order all ten pairs that differ only in amount, and whose measured values differ by over 20%. None had interstitials or exchanged atoms, and none was of NiAl, TiN, Ru, Mo, Rh or Ir.", "results": {"r²SCAN": {"the residual resistivity, in µΩ·cm": 78.8, "the same from each cell alone, µΩ·cm": [79.1, 75.6, 81.6], "the same from η of 0.2 to 0.6 eV, µΩ·cm": 78.8, "the same for the perfect crystal, which should give zero, µΩ·cm": 0.3, "states at the Fermi level, per eV and atom": 0.85, "the perfect crystal's states there": 0.83}, "PBEsol": {"the residual resistivity, in µΩ·cm": 78.1, "the same from each cell alone, µΩ·cm": [78.3, 75.0, 81.1], "the same from η of 0.2 to 0.6 eV, µΩ·cm": 78.2, "the same for the perfect crystal, which should give zero, µΩ·cm": 0.3, "states at the Fermi level, per eV and atom": 0.9, "the perfect crystal's states there": 0.85}, "LDA": {"the residual resistivity, in µΩ·cm": 77.3, "the same from each cell alone, µΩ·cm": [77.6, 74.1, 80.2], "the same from η of 0.2 to 0.6 eV, µΩ·cm": 77.3, "the same for the perfect crystal, which should give zero, µΩ·cm": 0.3, "states at the Fermi level, per eV and atom": 0.9, "the perfect crystal's states there": 0.86}}, "the methods' range, as % of their mean": 2, "the resistivity over the number of defects for each 100 of all the sites, µΩ·cm": {"r²SCAN": 6.6, "PBEsol": 6.5, "LDA": 6.5}, "each element's rough share of the states at the Fermi level within the atoms' spheres, in r²SCAN, %": {"Ru": 97, "In": 3}, "the relaxed cells, in PBEsol": {"density, g/cm³": 12.2, "the perfect crystal's density, g/cm³": 12.7, "swelling over the perfect crystal with as many sites, % by volume (unsure by 0.5 points or more)": 5.5, "the largest principal strain of any cell against the perfect crystal, at equal volumes, % (unsure by up to 2 points)": 0.8, "rms move of the atoms from their sites, Å": 0.1, "shortest and typical distance from an atom of the first element to the nearest of the second, Å": {"In–In": [2.72, 2.81], "In–Ru": [2.63, 2.68], "Ru–Ru": [2.5, 2.59]}}, "the first cell": {"vectors, Å": [[5.456, -9.437, -8.703], [10.898, 0.004, 8.689], [-5.454, -9.425, 8.691]], "atoms, Å": [["Ru", 1.4, -15.01, 1.03], ["Ru", 2.7, -15.67, 3.1], ["Ru", 1.41, -13.41, 3.35], ["Ru", 0.01, -12.57, 5.41], ["Ru", 1.34, -13.33, 7.62], ["Ru", -1.36, -10.21, 5.43], ["Ru", -0.03, -10.99, 7.59], ["Ru", -2.72, -7.88, 5.42], ["Ru", -1.37, -8.66, 7.58], ["Ru", 2.76, -17.28, 0.95], ["Ru", 4.16, -18.1, 3.13], ["Ru", 5.45, -15.62, 7.68], ["Ru", 2.75, -12.65, 0.99], ["Ru", 4.01, -13.31, 3.1], ["Ru", 2.62, -12.58, 5.49], ["Ru", 4.07, -13.34, 7.74], ["Ru", 1.34, -10.15, 1.15], ["Ru", 2.61, -11.11, 3.23], ["Ru", 1.29, -10.21, 5.45], ["Ru", 2.71, -10.98, 7.67], ["Ru", 1.31, -10.28, 9.76], ["Ru", 2.84, -10.91, 11.83], ["Ru", 0.0, -7.86, 1.07], ["Ru", 1.27, -8.65, 3.27], ["Ru", -0.02, -7.86, 5.4], ["Ru", 1.31, -8.67, 7.53], ["Ru", -0.06, -7.85, 9.69], ["Ru", 1.26, -8.65, 11.83], ["Ru", -1.38, -5.52, 5.42], ["Ru", -0.02, -6.31, 7.59], ["Ru", 4.09, -14.94, 1.05], ["Ru", 5.49, -15.77, 3.16], ["Ru", 2.75, -12.57, -3.28], ["Ru", 4.07, -13.37, -1.15], ["Ru", 6.85, -14.93, 5.47], ["Ru", 8.19, -15.64, 7.75], ["Ru", 5.41, -12.66, 1.04], ["Ru", 6.81, -13.41, 3.26], ["Ru", 6.87, -13.37, 7.73], ["Ru", 5.49, -12.57, 9.8], ["Ru", 6.82, -13.34, 11.96], ["Ru", 4.11, -10.22, -3.27], ["Ru", 5.41, -11.13, -1.21], ["Ru", 5.53, -11.04, 3.2], ["Ru", 5.51, -10.96, 7.76], ["Ru", 4.13, -10.25, 9.75], ["Ru", 5.47, -10.99, 11.93], ["Ru", 2.71, -7.83, -3.27], ["Ru", 3.95, -8.63, -1.18], ["Ru", 2.65, -7.77, 1.02], ["Ru", 2.64, -7.81, 5.51], ["Ru", 4.09, -8.65, 7.59], ["Ru", 4.21, -8.7, 11.92], ["Ru", 9.62, -18.09, 7.62], ["Ru", 1.36, -5.52, 1.14], ["Ru", 2.59, -6.23, 3.26], ["Ru", 1.31, -5.52, 5.39], ["Ru", 2.6, -6.25, 7.52], ["Ru", 6.73, -14.95, 1.03], ["Ru", 8.12, -15.63, 3.16], ["Ru", -0.04, -3.13, 1.15], ["Ru", 1.35, -3.93, 3.21], ["Ru", 5.43, -12.61, -3.32], ["Ru", 6.74, -13.4, -1.22], ["Ru", 9.53, -14.98, 9.8], ["Ru", -0.02, -15.63, 3.24], ["Ru", 8.24, -12.49, 5.43], ["Ru", 9.48, -13.36, 7.64], ["Ru", 8.15, -12.55, 9.83], ["Ru", -1.38, -13.39, 3.34], ["Ru", 6.83, -10.18, 1.16], ["Ru", 8.09, -10.97, 3.36], ["Ru", 6.9, -10.15, 5.48], ["Ru", 8.1, -11.0, 7.67], ["Ru", 6.85, -10.21, 9.84], ["Ru", 8.19, -10.99, 11.95], ["Ru", 6.81, -10.22, 14.12], ["Ru", -2.69, -10.95, 7.54], ["Ru", 5.34, -7.81, -3.3], ["Ru", 5.45, -7.79, 1.04], ["Ru", 6.87, -8.67, 3.28], ["Ru", 5.54, -7.84, 5.52], ["Ru", 6.89, -8.68, 7.64], ["Ru", 5.57, -7.88, 9.85], ["Ru", 6.85, -8.65, 11.97], ["Ru", 5.58, -7.9, 14.13], ["Ru", -4.09, -8.65, 7.63], ["Ru", 4.09, -5.5, -3.23], ["Ru", 5.41, -6.22, -1.1], ["Ru", 4.04, -5.48, 0.98], ["Ru", 4.0, -5.5, 5.38], ["Ru", 4.07, -5.55, 9.85], ["Ru", 5.49, -6.3, 11.88], ["Ru", 10.92, -15.73, 7.66], ["Ru", -2.7, -12.55, 5.36], ["Ru", 4.13, -3.93, -1.13], ["Ru", 2.74, -3.13, 1.12], ["Ru", 3.97, -3.9, 3.24], ["Ru", 2.69, -3.16, 5.4], ["Ru", 3.94, -3.97, 7.5], ["Ru", 9.52, -13.38, 3.32], ["Ru", 1.38, -0.85, 0.96], ["Ru", 2.74, -1.64, 3.22], ["Ru", 6.79, -10.34, -3.35], ["Ru", 8.08, -11.06, -1.19], ["Ru", -0.02, -17.29, 1.0], ["Ru", 10.98, -12.58, 5.44], ["Ru", 1.42, -13.46, -1.16], ["Ru", 9.47, -10.05, 1.1], ["Ru", 9.47, -10.12, 5.44], ["Ru", 9.5, -10.16, 9.86], ["Ru", -0.03, -10.96, 3.33], ["Ru", 9.48, -8.57, -1.04], ["Ru", 8.19, -7.81, 1.2], ["Ru", 9.49, -8.54, 3.31], ["Ru", 8.18, -7.84, 5.46], ["Ru", 9.52, -8.55, 7.64], ["Ru", 8.2, -7.85, 9.8], ["Ru", -1.35, -8.63, 3.28], ["Ru", 1.27, -14.89, 5.45], ["Ru", 8.2, -6.24, -0.96], ["Ru", 6.82, -5.48, 0.97], ["Ru", 8.28, -6.28, 3.3], ["Ru", 6.93, -5.53, 5.5], ["Ru", 8.27, -6.29, 7.63], ["Ru", 6.94, -5.59, 9.86], ["Ru", 8.19, -6.3, 11.97], ["Ru", 12.36, -14.98, 5.43], ["Ru", 2.73, -15.73, -1.12], ["Ru", 5.41, -3.13, 0.98], ["Ru", 5.35, -3.25, 5.42], ["Ru", 6.91, -3.91, 7.52], ["Ru", 12.36, -13.45, 3.35], ["Ru", -1.4, -10.22, 9.72], ["Ru", 5.34, -1.54, 3.13], ["Ru", 9.46, -10.27, -3.34], ["Ru", 12.33, -10.18, 5.4], ["Ru", 2.76, -11.06, -1.19], ["Ru", 10.84, -7.84, 1.21], ["Ru", 12.3, -8.55, 3.28], ["Ru", 10.91, -7.86, 5.44], ["Ru", 1.38, -8.54, -1.1], ["Ru", 9.55, -5.47, 1.13], ["Ru", 10.88, -6.27, 3.26], ["Ru", 9.59, -5.46, 5.44], ["Ru", 10.86, -6.33, 7.6], ["Ru", 9.56, -5.49, 9.8], ["Ru", -0.01, -6.3, 3.26], ["Ru", 2.74, -12.54, 9.71], ["Ru", 9.63, -3.92, 3.24], ["Ru", 8.31, -3.2, 5.51], ["Ru", 9.5, -3.93, 7.65], ["Ru", 8.27, -3.14, 9.79], ["Ru", -1.37, -3.93, 3.28], ["Ru", 8.28, -1.6, 7.65], ["Ru", 12.35, -10.2, 1.16], ["Ru", 13.71, -11.03, 3.24], ["Ru", 5.46, -17.35, 5.41], ["Ru", 13.67, -7.83, 1.18], ["Ru", 4.0, -8.67, -5.43], ["Ru", 6.83, -14.93, 9.83], ["Ru", 13.67, -6.29, 3.26], ["Ru", 12.28, -5.53, 5.33], ["Ru", 2.76, -6.32, -1.12], ["Ru", 10.91, -3.11, 5.33], ["Ru", 4.21, -10.27, 14.11], ["Ru", 10.88, -1.52, 7.61], ["Ru", 15.02, -10.21, 1.09], ["Ru", 5.38, -11.08, -5.44], ["In", 0.02, -12.61, 1.15], ["In", 4.08, -14.91, 5.39], ["In", 5.54, -12.55, 5.48], ["In", 4.08, -10.25, 1.01], ["In", 4.05, -10.23, 5.45], ["In", 4.02, -8.61, 3.25], ["In", 2.74, -7.89, 9.75], ["In", 8.22, -17.3, 5.32], ["In", 6.72, -8.69, -1.09], ["In", 5.48, -6.24, 3.25], ["In", 5.44, -6.24, 7.64], ["In", 9.61, -14.91, 5.45], ["In", 8.13, -12.56, 1.08], ["In", 6.75, -8.69, -5.55], ["In", 10.88, -10.94, 3.28], ["In", 10.9, -10.93, 7.57], ["In", 8.17, -7.87, -3.32], ["In", 6.87, -3.81, 3.26], ["In", 11.0, -12.75, 1.1], ["In", 10.81, -11.04, -1.06], ["In", 6.82, -0.94, 5.31], ["In", 12.27, -8.57, -0.98], ["In", 1.36, -3.93, -1.11]]}, "run_times": ["relaxations with the learned potential PET-MAD, and not DFT, 4 runs (192 atoms): 32 to 36 s each on 4 vCPUs (AMD EPYC).", "PBEsol relaxation, in VASP, 4 runs (192 atoms): 1,174 to 3,013 s each on 32 vCPUs (AMD EPYC, Intel Xeon).", "r²SCAN single point with optical matrix elements, in VASP, 6 runs (192 atoms): 1,785 to 5,086 s each on 32 vCPUs (AMD EPYC, Intel Xeon).", "PBEsol single point with optical matrix elements, in VASP, 6 runs (192 atoms): 1,512 to 3,819 s each on 32 vCPUs (AMD EPYC, Intel Xeon).", "LDA single point with optical matrix elements, in VASP, 6 runs (192 atoms): 1,938 to 4,693 s each on 32 vCPUs (AMD EPYC)."]}